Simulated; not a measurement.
{"series": "Ions by the loss of NH2 from Ti(NH2)ₙ(NMe2), in the gas", "what_changes": "the number of NH2 ligands, n", "about": "These values are gathered from the members' own records, and the series may have further members that aren't given here. A pair of members is compared in the methods that have both. The methods disagree on it if two put it in opposite orders, each by more than any stated margin, and it's otherwise too close to tell if one is within that margin. Signs are counted likewise. A percentage is null where the mean size is within the margin. Agreement between methods doesn't show that they're right.", "quantities": [{"quantity": "the threshold at 0 K of dissociative attachment, with the electron on what is lost, in eV", "methods_and_checks": ["A threshold is the least energy that an electron has to bring for the parts at rest, with no barrier or resonance calculated, and a negative one means that the step gives out energy. Single points in PySCF, in a triple-zeta basis with diffuse functions (quadruple zeta for CCSD(T)), on ωB97X-D3(BJ) structures, with a shared spin–orbit shift and, unless the value is vertical, zero-point energy. A member may never have been made. Each ion has the lowest form that any start reached. Other isomers weren't searched for, and may lie lower. Thresholds of attachment aren't checked against measurements."], "members": [{"member": "e⁻ + Ti(NH2)(NMe2) → Ti(NMe2) + NH2⁻", "note": "Ti(NH2)(NMe2) keeps 1 imaginary mode, of up to 124i cm⁻¹, which pushing the atoms that way didn't remove. The doublet of Ti(NMe2) lies too close to its quartet to be sure of its spin.", "ωB97M-V": 3.38, "PBE0-D3(BJ)": 3.43, "r²SCAN-D4": 3.48, "B2GP-PLYP-D3(BJ)": 3.46, "CCSD(T)": 3.52}, {"member": "e⁻ + Ti(NH2)2(NMe2) → Ti(NH2)(NMe2) + NH2⁻", "note": "Ti(NH2)(NMe2) keeps 1 imaginary mode, of up to 124i cm⁻¹, which pushing the atoms that way didn't remove.", "ωB97M-V": 3.43, "PBE0-D3(BJ)": 3.44, "r²SCAN-D4": 3.45, "B2GP-PLYP-D3(BJ)": 3.47, "CCSD(T)": 3.54}, {"member": "e⁻ + Ti(NH2)3(NMe2) → Ti(NH2)2(NMe2) + NH2⁻", "ωB97M-V": 2.91, "PBE0-D3(BJ)": 3.03, "r²SCAN-D4": 3.15, "B2GP-PLYP-D3(BJ)": 3.16, "CCSD(T)": 3.14}], "agreement": {"margin": 0.05, "all methods": {"on_each_member's_sign": {"agree": 3, "disagree": 0}, "on_each_pair's_order": {"agree": 2, "disagree": 0, "too_close_to_tell": 1}}, "PBE0-D3(BJ) against ωB97M-V": {"on_each_member's_sign": {"agree": 3, "disagree": 0}, "on_each_pair's_order": {"agree": 2, "disagree": 0, "too_close_to_tell": 1}, "mean_difference": 0.06, "mean_absolute_difference_as_percent_of_the_mean_size": 1.9, "mean_absolute_difference_in_changes_between_members_as_percent_of_their_mean_size": 21.2}, "r²SCAN-D4 against ωB97M-V": {"on_each_member's_sign": {"agree": 3, "disagree": 0}, "on_each_pair's_order": {"agree": 2, "disagree": 0, "too_close_to_tell": 1}, "mean_difference": 0.12, "mean_absolute_difference_as_percent_of_the_mean_size": 3.7, "mean_absolute_difference_in_changes_between_members_as_percent_of_their_mean_size": 42.3}, "B2GP-PLYP-D3(BJ) against ωB97M-V": {"on_each_member's_sign": {"agree": 3, "disagree": 0}, "on_each_pair's_order": {"agree": 2, "disagree": 0, "too_close_to_tell": 1}, "mean_difference": 0.123, "mean_absolute_difference_as_percent_of_the_mean_size": 3.8, "mean_absolute_difference_in_changes_between_members_as_percent_of_their_mean_size": 40.4}, "CCSD(T) against ωB97M-V": {"on_each_member's_sign": {"agree": 3, "disagree": 0}, "on_each_pair's_order": {"agree": 2, "disagree": 0, "too_close_to_tell": 1}, "mean_difference": 0.16, "mean_absolute_difference_as_percent_of_the_mean_size": 4.9, "mean_absolute_difference_in_changes_between_members_as_percent_of_their_mean_size": 23.1}}}, {"quantity": "the threshold at 0 K of dissociative ionisation, in eV", "methods_and_checks": ["A threshold is the least energy that an electron has to bring for the parts at rest, with no barrier or resonance calculated, and a negative one means that the step gives out energy. Single points in PySCF, in a triple-zeta basis with diffuse functions (quadruple zeta for CCSD(T)), on ωB97X-D3(BJ) structures, with a shared spin–orbit shift and, unless the value is vertical, zero-point energy. A member may never have been made. Each ion has the lowest form that any start reached. Other isomers weren't searched for, and may lie lower. The check that follows covers only the members that are marked as within it. On 16 measured thresholds of dissociative ionisation (of halomethanes, three hydrides and three carbonyls), ωB97M-V is off by a mean of 0.25 eV (2.1%), which passes the limit of 3% that was set beforehand, as do its trends."], "members": [{"member": "e⁻ + Ti(NH2)(NMe2) → Ti(NMe2)⁺ + NH2 + 2 e⁻", "note": "Ti(NH2)(NMe2) keeps 1 imaginary mode, of up to 124i cm⁻¹, which pushing the atoms that way didn't remove. In B2GP-PLYP-D3(BJ), Ti(NMe2)⁺ slid away from the electronic state that it started in.", "ωB97M-V": 9.86, "PBE0-D3(BJ)": 9.86, "r²SCAN-D4": 9.87, "B2GP-PLYP-D3(BJ)": 9.99, "CCSD(T)": 10.16}, {"member": "e⁻ + Ti(NH2)2(NMe2) → Ti(NH2)(NMe2)⁺ + NH2 + 2 e⁻", "ωB97M-V": 10.09, "PBE0-D3(BJ)": 9.99, "r²SCAN-D4": 10.03, "B2GP-PLYP-D3(BJ)": 10.08, "CCSD(T)": 10.3}, {"member": "e⁻ + Ti(NH2)3(NMe2) → Ti(NH2)2(NMe2)⁺ + NH2 + 2 e⁻", "ωB97M-V": 9.74, "PBE0-D3(BJ)": 9.6, "r²SCAN-D4": 9.56, "B2GP-PLYP-D3(BJ)": 9.67, "CCSD(T)": 9.88}], "agreement": {"margin": 0.05, "all methods": {"on_each_member's_sign": {"agree": 3, "disagree": 0}, "on_each_pair's_order": {"agree": 3, "disagree": 0}}, "PBE0-D3(BJ) against ωB97M-V": {"on_each_member's_sign": {"agree": 3, "disagree": 0}, "on_each_pair's_order": {"agree": 3, "disagree": 0}, "mean_difference": -0.08, "mean_absolute_difference_as_percent_of_the_mean_size": 0.8, "mean_absolute_difference_in_changes_between_members_as_percent_of_their_mean_size": 40.0}, "r²SCAN-D4 against ωB97M-V": {"on_each_member's_sign": {"agree": 3, "disagree": 0}, "on_each_pair's_order": {"agree": 3, "disagree": 0}, "mean_difference": -0.0767, "mean_absolute_difference_as_percent_of_the_mean_size": 0.8, "mean_absolute_difference_in_changes_between_members_as_percent_of_their_mean_size": 54.3}, "B2GP-PLYP-D3(BJ) against ωB97M-V": {"on_each_member's_sign": {"agree": 3, "disagree": 0}, "on_each_pair's_order": {"agree": 3, "disagree": 0}, "mean_difference": 0.0167, "mean_absolute_difference_as_percent_of_the_mean_size": 0.7, "mean_absolute_difference_in_changes_between_members_as_percent_of_their_mean_size": 57.1}, "CCSD(T) against ωB97M-V": {"on_each_member's_sign": {"agree": 3, "disagree": 0}, "on_each_pair's_order": {"agree": 3, "disagree": 0}, "mean_difference": 0.217, "mean_absolute_difference_as_percent_of_the_mean_size": 2.2, "mean_absolute_difference_in_changes_between_members_as_percent_of_their_mean_size": 45.7}}}, {"quantity": "the threshold at 0 K of dissociative attachment, with the electron on what remains, in eV", "methods_and_checks": ["A threshold is the least energy that an electron has to bring for the parts at rest, with no barrier or resonance calculated, and a negative one means that the step gives out energy. Single points in PySCF, in a triple-zeta basis with diffuse functions (quadruple zeta for CCSD(T)), on ωB97X-D3(BJ) structures, with a shared spin–orbit shift and, unless the value is vertical, zero-point energy. A member may never have been made. Each ion has the lowest form that any start reached. Other isomers weren't searched for, and may lie lower. Thresholds of attachment aren't checked against measurements."], "members": [{"member": "e⁻ + Ti(NH2)(NMe2) → Ti(NMe2)⁻ + NH2", "note": "Ti(NH2)(NMe2) keeps 1 imaginary mode, of up to 124i cm⁻¹, which pushing the atoms that way didn't remove.", "ωB97M-V": 3.28, "PBE0-D3(BJ)": 3.4, "r²SCAN-D4": 3.53, "B2GP-PLYP-D3(BJ)": 3.42, "CCSD(T)": 3.38}, {"member": "e⁻ + Ti(NH2)2(NMe2) → Ti(NH2)(NMe2)⁻ + NH2", "note": "In the reference determinant of CCSD(T), Ti(NH2)(NMe2)⁻ is a mixture of spins (⟨S²⟩ is 1.21, against 0.75 for a pure doublet), which makes CCSD(T) and B2GP-PLYP-D3(BJ) less sure.", "ωB97M-V": 3.71, "PBE0-D3(BJ)": 3.71, "r²SCAN-D4": 3.77, "B2GP-PLYP-D3(BJ)": 3.89, "CCSD(T)": 3.79}, {"member": "e⁻ + Ti(NH2)3(NMe2) → Ti(NH2)2(NMe2)⁻ + NH2", "note": "The methods disagree on the spin of Ti(NH2)2(NMe2)⁻: the triplet is lower in PBE0-D3(BJ) and B2GP-PLYP-D3(BJ), by up to 0.10 eV. The relaxed Ti(NH2)2(NMe2)⁻ is taken as the singlet in every method. In ωB97M-V, Ti(NH2)2(NMe2)⁻ is a mixture of spins (⟨S²⟩ is 0.36, against 0.00 for a pure singlet), and no energy is corrected for that.", "ωB97M-V": 3.65, "PBE0-D3(BJ)": 3.73, "r²SCAN-D4": 3.79, "B2GP-PLYP-D3(BJ)": 4.01, "CCSD(T)": 3.91}], "agreement": {"margin": 0.05, "all methods": {"on_each_member's_sign": {"agree": 3, "disagree": 0}, "on_each_pair's_order": {"agree": 2, "disagree": 1}}, "PBE0-D3(BJ) against ωB97M-V": {"on_each_member's_sign": {"agree": 3, "disagree": 0}, "on_each_pair's_order": {"agree": 2, "disagree": 0, "too_close_to_tell": 1}, "mean_difference": 0.0667, "mean_absolute_difference_as_percent_of_the_mean_size": 1.9, "mean_absolute_difference_in_changes_between_members_as_percent_of_their_mean_size": 27.9}, "r²SCAN-D4 against ωB97M-V": {"on_each_member's_sign": {"agree": 3, "disagree": 0}, "on_each_pair's_order": {"agree": 2, "disagree": 0, "too_close_to_tell": 1}, "mean_difference": 0.15, "mean_absolute_difference_as_percent_of_the_mean_size": 4.2, "mean_absolute_difference_in_changes_between_members_as_percent_of_their_mean_size": 44.2}, "B2GP-PLYP-D3(BJ) against ωB97M-V": {"on_each_member's_sign": {"agree": 3, "disagree": 0}, "on_each_pair's_order": {"agree": 2, "disagree": 1}, "mean_difference": 0.227, "mean_absolute_difference_as_percent_of_the_mean_size": 6.4, "mean_absolute_difference_in_changes_between_members_as_percent_of_their_mean_size": 51.2}, "CCSD(T) against ωB97M-V": {"on_each_member's_sign": {"agree": 3, "disagree": 0}, "on_each_pair's_order": {"agree": 2, "disagree": 1}, "mean_difference": 0.147, "mean_absolute_difference_as_percent_of_the_mean_size": 4.1, "mean_absolute_difference_in_changes_between_members_as_percent_of_their_mean_size": 41.9}}}]}